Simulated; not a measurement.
{"property": "capture of carriers at a defect's level", "host": "α-quartz SiO₂", "formula": "SiO2", "space_group": "P3_221", "defect": "N on a site of O next to P on a site of Si", "symbol": "N_O–P_Si", "level": "(+1/0)", "series": ["Capture at the levels of N_O–P_Si in α-quartz SiO₂", "Capture at the (+1/0) level of N_O in α-quartz SiO₂, alone and with a neighbouring defect", "Capture at the (+1/0) level of P_Si in α-quartz SiO₂, alone and with a neighbouring defect"], "method": "Every value is calculated by DFT, and not measured, in our plane-wave PAW DFT code. Each is under its method's name: the screened hybrid HSE06; DD-r²SCAN, which is r²SCAN with a share of 1/ε∞ = 0.417 of unscreened exact exchange; the middle-range hybrid HISS; or plain r²SCAN, whose gap is too narrow. The cell has 144 sites, on r²SCAN's lattice, with one mean-value k-point and smooth cutoffs centred on 510 eV (HSE06 and HISS) and 540 eV (DD-r²SCAN and r²SCAN). Each charge's start came from a search of many sites, shapes and spins in r²SCAN and HSE06, on an earlier build. HSE06 relaxed those starts. To find two states that a downhill path joins, one charge's structure is then given the other charge and relaxed. Each method relaxed both states at those spins, and followed each along the line through the minima, with closed shells kept unpolarised. Lower electronic states were searched for at both minima's structures, and not at the other points. The points take a looser SCF tolerance than the default, which moved a test's energy by under 0.2 meV. Where the carrier leaves its orbital on the defect, the difference of the two curves is extended as a straight line. Levels have Kumagai and Oba's correction (Phys. Rev. B 89, 195205), and count from that method's own band edges. The ions beyond the cell are added, as a second vibration that a point charge displaces, to the relaxation energies, Huang–Rhys factors, light, barriers and cross-sections. Cross-sections follow Alkauskas, Yan and Van de Walle (Phys. Rev. B 90, 075202), on each method's anharmonic curves. All take HSE06's electron–phonon coupling with the bands within 26 meV of the edge, uncorrected for the cell's charge, and a point charge's Sommerfeld factor at HSE06's harmonic mean mass. That analysis is by our own code. There is no spin–orbit coupling, dispersion term, vibrational entropy or narrowing of the gap by vibrations.", "lab_check": {"result": "This kind missed most of the marks that were set before it was compared with measurements. Only its levels passed. The figures are HSE06's, mostly for Si, Ge and GaN, and no gate oxide or silicon nitride was checked.", "levels": "Passed in HSE06 and DD-r²SCAN, and missed in the other two. 55 of 57 were found, and missed by 0.13 eV on average (10% of the gap), and by up to 0.67. DD-r²SCAN's missed by 0.13, HISS's by 0.18 and r²SCAN's by 0.28. Differences within a host missed by 0.14 eV, which is 90% of their mean size, though those over 0.2 eV had the right sign in 93% of pairs. The only three in oxides (Ga₂O₃ and ZnO) were all about 0.4 eV too shallow (34 to 71% of their depth). HSE06's gaps of GaN and AlN are 8% too narrow, and the other hybrids' 5 to 16% too wide. Oxides' gaps may be further off.", "relaxation_energies": "Missed. 20 were too large by 0.17 eV on average (53% of the measured mean), as an offset and not a factor, and the other hybrids' were larger still. In GaN about 0.07 eV of that comes from how the measured ones are defined. Changes within a host were good to 28%, and those over 0.1 eV had the right sign in 96% of pairs. Ten phonon energies were 37% too low, largely as they leave out the ions beyond the cell.", "light": "Missed. All 16 energies were too low, by 0.45 eV on average (17%; DD-r²SCAN's missed by 12% and HISS's by 11%) and by up to 1.3 in ZnO, though changes over 0.2 eV within a host all had the right sign. Ten widths in GaN were within 11% on average, but their order was unreliable.", "cross_sections": "Missed badly. 30 of 44 got a value. The 16 that release under three times their relaxation energy were off by a median factor of 10, and by up to 10⁵. The other 14 were off by a median factor of about 6,000, and by up to 10¹⁰ or more, nearly all too low, as were all 7 at attractive centres.", "barriers": "Missed. The cross-sections' own had a value for only 11, which missed by 0.02 eV on average, or as much as their size. Of the 16 classical barriers on the curves, 8 were under 0.1 eV, and the rest were 0.12 to 2.3 eV. So a high barrier or a small cross-section here doesn't show that the real capture is slow."}, "known_error": "A random sample, of 69 levels of 25 defects, was repeated in HSE06 in a cell about twice as large, at one k-point. In gaps over 2 eV the levels moved by 0.3% of the gap on average, the relaxation energies by 1.5% of their mean and the barriers by 5% of theirs. In narrower gaps those were 1.3%, 7% and 27%, the last mostly in a few cases. Cross-sections typically moved under twofold, but at worst by over 10⁵ (in Ge). By the later, fuller set of those repeats, about one in nine distances between the minima, and one in seven Huang–Rhys factors, moved by 10% or more. Searching 26 crossings in all coordinates changed their barriers by about 20% of their mean, and lowered 5 by over 0.1 eV. In a small cell, VASP's HSE06 repeated 172 sums of the two relaxation energies to 0.3% of their mean in the wider gaps, and to 0.5% in the narrower. In one more it ended in another electronic state, and was 55% higher. A barrier that rests on an extended curve is rough. Searching 61 defects again, with three times the random moves, found a lower state at 7 of their 183 stable charges (4%).", "definitions": "Q is the mass-weighted distance along the straight line from the higher charge's minimum (x = 0) to the lower's (x = 1). A charge's relaxation energy is its energy at the other's structure above its own minimum. Its phonon energy is from the cell's curvature along Q about that minimum, and its Huang–Rhys factor counts the phonons in its relaxation. A barrier on the curves is the least classical energy at which the two states meet, with the carrier at its band's edge. Tunnelling or a crossing off the line can make a real activation energy far lower, and a repulsive centre's field adds to it. Marcus's is (released − λ)²/4λ, for the mean relaxation energy λ, where the two are within twofold. A capture is inverted if it releases more than the final charge's relaxation energy. Light's energies are vertical ones, between the level and that band's edge. They're given where they lie in the gap and both charges keep the carrier on the defect, and don't show that it glows. A width is at half height, for a Gaussian. It takes one vibration along the line for all those in the cell, and so is narrower than they would give wherever soft and stiff ones both take part. A cross-section is for direct capture by many phonons alone, into one final structure, and is the coefficient over √(3kT/m), with the density-of-states mass. It leaves out capture through excited or hydrogen-like states, other vibrations, Auger capture and light, so a real one can be far larger. The carrier is taken to be in its band, though many oxides trap holes by themselves. A host's atom between the sites, with an empty site beside it, has sometimes just swung aside by about 1 Å, with its bonds whole. A small v is a vacancy.", "notes_with_values_in_HSE06_unless_they_name_another_method": ["Some of these results are doubtful; see the notes after them."], "band_gap_eV": {"HSE06": 7.82, "DD-r²SCAN": 10.58, "HISS": 8.97, "r²SCAN": 6.61}, "level_above_valence_band_eV": {"HSE06": 1.66, "DD-r²SCAN": 3.43, "HISS": 2.35, "r²SCAN": 0.87}, "distance_between_the_minima_u½Å": {"HSE06": 1.76, "DD-r²SCAN": 1.82, "HISS": 1.79, "r²SCAN": 1.75}, "longest_move_of_an_atom_Å": {"HSE06": 0.16, "DD-r²SCAN": 0.16, "HISS": 0.16, "r²SCAN": 0.16}, "part_of_each_relaxation_energy_from_ions_beyond_the_cell_eV": 0.33, "states": [{"charge": 1, "net_spin_μB": 1, "structure_in_HSE06": "One P lies on a 4-fold site of Si, with 3 O at 1.53 Å and 1 N at 1.61 Å. One N lies on a 2-fold site of O, with 1 P at 1.61 Å and 1 Si at 1.75 Å. Those two atoms are 1.61 Å apart.", "relaxation_is_a_rough_one_from_an_extended_curve_in": "r²SCAN", "relaxation_energy_eV": {"HSE06": 1.35, "DD-r²SCAN": 1.52, "HISS": 1.5, "r²SCAN": 1.17}, "phonon_energy_meV": {"HSE06": 52, "DD-r²SCAN": 53, "HISS": 53, "r²SCAN": 49}, "Huang_Rhys_factor": {"HSE06": 22.0, "DD-r²SCAN": 25.0, "HISS": 25.0, "r²SCAN": 20.0}}, {"charge": 0, "net_spin_μB": 0, "structure_in_HSE06": "One P lies on a 4-fold site of Si, with 1 N at 1.51 Å and 3 O at 1.57 Å. One N lies on a 2-fold site of O, with 1 P at 1.51 Å and 1 Si at 1.65 Å. Those two atoms are 1.51 Å apart.", "relaxation_energy_eV": {"HSE06": 1.48, "DD-r²SCAN": 1.59, "HISS": 1.57, "r²SCAN": 1.39}, "phonon_energy_meV": {"HSE06": 58, "DD-r²SCAN": 59, "HISS": 60, "r²SCAN": 56}, "Huang_Rhys_factor": {"HSE06": 22.0, "DD-r²SCAN": 24.0, "HISS": 23.0, "r²SCAN": 22.0}}], "electron_capture": {"reaction": "N_O–P_Si(+1) + e⁻ → N_O–P_Si(0)", "centre": "attractive", "energy_released_eV": {"HSE06": 6.16, "DD-r²SCAN": 7.15, "HISS": 6.62, "r²SCAN": 5.74}, "barrier_on_the_curves_eV": {"HSE06": "over 2.5", "DD-r²SCAN": "over 2.5", "HISS": "over 2.5", "r²SCAN": "over 2.5"}, "Marcus's_barrier_eV": {"HSE06": "over 2.5", "DD-r²SCAN": "over 2.5", "HISS": "over 2.5", "r²SCAN": "over 2.5"}, "emitted_light_eV": {"HSE06": 4.68, "DD-r²SCAN": 5.56, "HISS": 5.05, "r²SCAN": 4.35}, "its_width_at_0_K_eV": {"HSE06": 0.76, "DD-r²SCAN": 0.78, "HISS": 0.78, "r²SCAN": 0.74}, "absorbed_light_that_frees_the_carrier_eV": {"HSE06": 7.51, "DD-r²SCAN": 8.67, "HISS": 8.12}, "doubts_on_the_cross_section": "In HSE06 the capture releases over three times its relaxation energy, where one vibration gives far too little, and other routes usually take over. An attractive centre often captures much faster through its hydrogen-like states.", "direct_multiphonon_cross_section_at_300_K_cm²": {"HSE06": "under 1e-24", "DD-r²SCAN": "under 1e-24", "HISS": "under 1e-24", "r²SCAN": "under 1e-24"}, "in_HSE06": {"coupling_eV_per_u½Å": 0.028, "coupling_taken_at": "N_O–P_Si(0)", "Sommerfeld_factor_at_300_K": 25.0}}, "hole_capture": {"reaction": "N_O–P_Si(0) + h⁺ → N_O–P_Si(+1)", "centre": "neutral", "energy_released_eV": {"HSE06": 1.66, "DD-r²SCAN": 3.43, "HISS": 2.35, "r²SCAN": 0.87}, "barrier_rests_on_an_extended_curve_in": "HSE06 and r²SCAN", "barrier_on_the_curves_eV": {"HSE06": 0.02, "r²SCAN": 0.02}, "Marcus's_barrier_eV": {"HSE06": 0.01, "DD-r²SCAN": 0.57, "HISS": 0.11, "r²SCAN": 0.03}, "emitted_light_eV": {"HSE06": 0.31, "DD-r²SCAN": 1.91, "HISS": 0.85}, "its_width_at_0_K_eV": {"DD-r²SCAN": 0.76}, "absorbed_light_that_frees_the_carrier_eV": {"HSE06": 3.14, "DD-r²SCAN": 5.02, "HISS": 3.92, "r²SCAN": 2.26}, "direct_multiphonon_cross_section_at_300_K_cm²": {"HSE06": 4.2e-15, "DD-r²SCAN": 9.7e-20, "HISS": 4.8e-16, "r²SCAN": 3.5e-15}, "its_range_among_the_hybrids_in_decades": 4.6, "in_HSE06": {"coupling_eV_per_u½Å": 0.023, "coupling_taken_at": "N_O–P_Si(+1)", "Sommerfeld_factor_at_300_K": 1.0, "coefficient_at_300_K_cm³_per_s": 2.4e-08, "cross_section_cm²": {"150 K": 5.9e-15, "450 K": 3.5e-15}, "its_activation_energy_near_300_K_eV": -0.01}}, "agreement_between_methods": {"the_level_lies": {"in the gap's lower half": "HSE06, DD-r²SCAN, HISS and r²SCAN"}, "the_lower_barrier_on_the_curves_is": {"the hole's": "HSE06, DD-r²SCAN, HISS and r²SCAN"}, "the_electron's_capture_is": {"inverted": "HSE06, DD-r²SCAN, HISS and r²SCAN"}, "the_hole's_capture_is": {"inverted": "HSE06, DD-r²SCAN and HISS", "not inverted": "r²SCAN"}, "range_of_λ_among_the_hybrids_as_percent_of_its_mean": 9}, "atoms_in_HSE06": {"orbital_that_takes_the_carrier": "By Löwdin's projections at x = 0.5 and one k-point, which can make like atoms differ, it has 74% on N1 (mostly p) and 5% on O3 (mostly p), and 0% on the half of the atoms that is furthest from the defect.", "bonds_and_near_distances_that_change_most_Å_from_+1_to_0": ["P1–N1 1.615 → 1.513", "Si1–N1 1.749 → 1.648", "Si2–O3 1.675 → 1.631", "O1–P1 1.527 → 1.568", "O3–P1 1.529 → 1.569", "O2–P1 1.528 → 1.566"], "columns": "atom | place at x = 0, in Å from the defect's middle | move to x = 1, in Å | moments at x = 0 and 1, in μB | Bader charges likewise", "nearest_atoms": ["P1 | -0.49 0.27 -0.58 | 0.05 -0.01 0.06 | 0.07 0.00 | 3.88 3.85", "N1 | 0.49 -0.27 0.58 | -0.10 -0.02 0.03 | 0.73 0.00 | -1.57 -2.25", "O1 | -1.42 1.30 0.08 | 0.01 0.11 -0.12 | 0.03 0.00 | -1.61 -1.64", "O2 | -1.40 -0.77 -1.23 | -0.03 0.04 -0.02 | 0.00 0.00 | -1.63 -1.64", "O3 | 0.40 0.87 -1.66 | -0.03 0.00 -0.04 | 0.04 0.00 | -1.61 -1.64", "Si1 | 1.00 -1.80 1.26 | -0.06 0.09 -0.02 | 0.04 0.00 | 3.32 3.32", "O4 | -0.09 -2.19 2.37 | 0.05 -0.09 0.06 | 0.04 0.00 | -1.66 -1.68", "Si2 | 0.96 2.29 -2.35 | -0.03 -0.03 0.01 | 0.00 0.00 | 3.35 3.35"]}, "curves_in_HSE06": {"columns": "x | Q in u½Å | the cell's energy in eV above its own minimum, of N_O–P_Si(+1) | of N_O–P_Si(0). Brackets mark a point that the curve leaves out, as one charge's electrons are changing their state there or before it, and a dash one that wasn't obtained.", "points": ["-1.72 | -3.02 | 2.588 | 7.167", "-1.24 | -2.18 | 1.388 | 5.101", "-0.80 | -1.40 | 0.589 | 3.429", "-0.37 | -0.66 | 0.134 | 2.094", "0.00 | 0.00 | 0.000 | 1.151", "0.25 | 0.44 | 0.062 | 0.663", "0.50 | 0.88 | 0.251 | 0.302", "0.75 | 1.32 | 0.571 | 0.077", "1.00 | 1.76 | 1.019 | 0.000", "1.34 | 2.35 | (1.784) | 0.149", "1.68 | 2.95 | (2.530) | 0.609", "2.02 | 3.54 | – | 1.408", "2.37 | 4.16 | – | 2.608"]}, "host_crystal": {"primitive_cell_Å": ["4.9192 0.0000 0.0000", "-2.4596 4.2602 0.0000", "0.0000 0.0000 5.4160"], "supercell_matrix": [[-2, 1, 0], [-2, -3, 0], [2, 1, 2]], "nearest_image_Å": 13, "means_over_directions_in_r²SCAN": {"optical_permittivity": 2.4, "static_permittivity": 4.5, "mean_longitudinal_optical_phonon_meV": 124}, "masses_of_one_band_and_valley_in_HSE06": {"electron": {"density_of_states": 0.49, "harmonic_mean": 0.49}, "hole": {"density_of_states": 4.2, "harmonic_mean": 3.0}}}, "notes_on_the_results": {"notes_with_values_in_HSE06_unless_they_name_another_method": ["A level that involves a strongly relaxed state can depend on the cell. "]}, "run_times": ["HSE06 relaxation and search for lower electronic states in our DFT code, 3 runs (144 atoms): 16 to 34 s each on one H100.", "HSE06 in our DFT code: both charges' relaxations, the points of both curves, and the searches for lower electronic states (144 atoms): 137 s on one H100.", "HSE06 relaxation of the perfect supercell, and band edges in the primitive cell, in our DFT code (144 atoms): 15 s on one H200.", "HSE06 electron–phonon couplings with the band edges in our DFT code (144 atoms): 113 s on one H100.", "DD-r²SCAN in our DFT code: both charges' relaxations, the points of both curves, and the searches for lower electronic states (144 atoms): 274 s on one H100.", "DD-r²SCAN relaxation of the perfect supercell, and band edges in the primitive cell, in our DFT code (144 atoms): 14 s on one H200.", "HISS in our DFT code: both charges' relaxations, the points of both curves, and the searches for lower electronic states (144 atoms): 186 s on one H100.", "HISS relaxation of the perfect supercell, and band edges in the primitive cell, in our DFT code (144 atoms): 24 s on one H200.", "r²SCAN in our DFT code: both charges' relaxations, the points of both curves, and the searches for lower electronic states (144 atoms): 536 s on 32 vCPUs (AMD EPYC 9755).", "r²SCAN relaxation of the perfect supercell, and band edges in the primitive cell, in our DFT code (144 atoms): 10 s on 32 vCPUs (AMD EPYC)."]}